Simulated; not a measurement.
{"fragment": "SiH3SiH2SiH2", "formula": "Si3H7", "covered_by": "Si*, 18 in the cell, or 14.5 a nm²", "face": "tetragonal WSi₂(112)", "about": "Part of a network of reactions for the thermal atomic layer deposition of WSi2 on itself. The slab was cut from the crystal at rev-vdW-DF2's lattice (a = 3.226, c = 7.858 Å), and is 8.4 Å thick, with its lowest 57% of atoms held and Si outermost. In rev-vdW-DF2 it had the lowest surface energy of 19 endings of 9 low-index faces that aren't polar, each in its smallest cell, at chemical potentials midway between those of the film's equilibria with its two neighbouring solids. In rev-vdW-DF2's tests of this slab with Cl, CO and an adatom, a finer k-mesh than the energies' moved an energy of adsorption by up to 0.005 eV (0.3%), a wider cell (where the site was the same) by 0.04 eV (2.4%), and more held layers by 0.09 eV (5.5%), where the percentages are of those energies' mean size. Its outer atoms shift off their symmetric places, in patterns that lie within 0.02 eV a cell of one another. The film is taken to be this form of the crystal, though it may grow in another, or be amorphous.", "method": "Plane-wave PAW DFT in our DFT code. rev-vdW-DF2 made the structures and vibrations, from starts that learned potentials proposed, and r²SCAN+rVV10, optB88-vdW and RPBE are single points on those structures. optB88-vdW is close kin to rev-vdW-DF2, so their agreement shows little. RPBE has no dispersion, so it binds large fragments too weakly, to the slab and to each other. A star marks what is adsorbed. Energies are electronic, with no zero-point energy unless they say so. PET-MAD ran with D3 dispersion. The slab is W24Si60, with its lowest 48 atoms held, in a cell of 1.24 nm² by 30 Å, with a dipole correction. Its k-mesh is 2×2 shifted for structures and 3×3 for energies, which are extrapolated from a Gaussian smearing of 0.2 eV. Each energy had a search for lower electronic states. rev-vdW-DF2's also tested for a magnet, and the other methods have spin only where it found one. In a bond or a structure the slab's atoms are marked (s) and the layer's (l), and z is from the slab's highest atom under the layer alone. Atoms count as bonded within 1.22 times the sum of their covalent radii plus 0.1 Å, and hollows of different stacking aren't told apart. Wavenumbers are with the slab held still, so by the reduced mass the stretch of a bond to one of its atoms is too low, by up to about half where that atom is much the lighter. The layer is held still too, so the stretch of a heavy atom's bond to one of its light atoms can be several times too low. The layer serves as the surface. Its atoms stay near their places in the lowest arrangement found in which all touch the slab, and none of the slab's moves by over about 1.8 Å. Each energy is taken against that layer alone. Whatever the equation names is added to the whole layer. Whether such a layer would form, or last at a process's temperature, isn't tested here.", "the_layer_alone_in_rev-vdW-DF2": {"copies_by_their_bonds": {"Si to 1 Si": 7, "Si to 2 Si and 1 W": 6, "Si to 2 Si": 2, "Si to 1 Si and 1 W": 1, "Si to 3 Si and 1 W": 1, "Si to 3 Si": 1}, "contacts_of_bonding_length_between_copies": {"Si–Si": 27}, "it_rebuilds_the_face": "It moves atoms of the slab by up to about 1.4 Å."}, "known_errors": ["Against 9 binding energies of H, O and small molecules on Ru, Rh and Ir, derived from measurements, the mean absolute error was 0.33 eV (29% of the mean size) in rev-vdW-DF2, 0.49 (43%) in r²SCAN+rVV10, 0.33 (29%) in optB88-vdW and 0.29 (25%) in RPBE. In rev-vdW-DF2, all of them were too strong. RPBE's error is mostly that of NH₃ and two alkanes, which it binds too weakly or not at all. In rev-vdW-DF2, 7 differences between them of over 0.2 eV (0.61 on average) were 25% off, and 100% had the right sign. So rev-vdW-DF2 missed our pass mark (0.2 eV and 25%, with differences under 50% off and 85% right in sign). Trends between faces are barely tested. No measured case had a halogen, a precursor or a large ligand, or was on Mo or a compound.", "That check is of clean faces. Among spectators only two values were checked, water's binding among O on Ru and CO's barrier to burning among O on Rh (with 0.44 of a layer, against the measured 0.5), and the mean absolute error was 0.18 eV (20% of the mean size) in rev-vdW-DF2, 0.33 (37%) in r²SCAN+rVV10, 0.18 (21%) in optB88-vdW and 0.27 (30%) in RPBE. These are too few for a pass.", "A lower arrangement may exist. A fragment that is no step's reactant has seldom had such a start.", "Of 161 random states and tops on covered faces, a search twice as long from another seed found one lower by over 0.1 eV for 29 (18%), by 1.12 eV at most, and only a higher one for 25. It found one for 1 of the 2 that had none.", "In 14 random cases with no spin in the narrower cells, VASP's r²SCAN+rVV10 gave the saddles' heights over their two ends within 0.008 eV of this program's on average (1.0% of their mean size), and 0.04 eV at worst."], "search": "The learned potential PET-MAD relaxed 112 starts, and then 64 changes to the lowest. Another learned potential relaxed the lowest again, with more starts. DFT relaxed 5 of the proposed structures.", "reaction": "3 SiH4(g) → SiH3SiH2SiH2* + 2.5 H2(g)", "its_energy_eV": {"covered": {"rev-vdW-DF2": -1.13, "r²SCAN+rVV10": -1.2, "optB88-vdW": -1.17, "RPBE": -0.11, "range": "1.09 eV, 121% of their mean size (0.07 eV without RPBE)", "signs": "agree"}, "clean": {"rev-vdW-DF2": -1.07, "r²SCAN+rVV10": -1.11, "optB88-vdW": -1.1, "RPBE": -0.23}}, "rise_from_the_clean_face_eV": {"rev-vdW-DF2": -0.06, "r²SCAN+rVV10": -0.1, "optB88-vdW": -0.07, "RPBE": 0.12, "range": "0.22 eV, of values near zero (0.04 eV without RPBE)", "signs": "differ, but only by RPBE's"}, "in_rev-vdW-DF2": {"bonded": "Si to 1 Si", "bonded_on_the_clean_face": "Si to 1 Si", "bonds_to_the_slab_Å": {"Si1–Si(l)": [2.35]}, "own_bonds_Å": {"Si1–H2": 1.5, "Si1–H3": 1.5, "Si1–Si4": 2.35, "Si4–H5": 1.5, "Si4–H6": 1.5, "Si4–Si7": 2.35, "Si7–H8": 1.5, "Si7–H9": 1.49, "Si7–H10": 1.5}, "bader_charge_e": 0.03, "bader_charges_e": {"Si1": 1.31, "Si4": 1.29, "Si7": 1.93}, "work_function_eV": {"the_layer_alone": 4.77, "with_it": 4.58}, "wavenumbers_cm-1": "38 49 66 83 118 129 160 263 341 369 392 436 471 481 589 619 646 694 840 871 889 896 910 2087 2105 2110 2119 2126 2141 2156", "structure_Å": "Si1 0.00 0.00 4.07; H2 -1.50 0.07 4.12; H3 0.43 -1.10 5.00; Si4 1.06 1.96 4.80; H5 0.46 2.46 6.08; H6 0.93 3.05 3.77; Si7 3.30 1.38 5.20; H8 3.87 0.62 4.03; H9 4.18 2.56 5.47; H10 3.33 0.47 6.38; Si(l) 0.76 -0.71 1.96"}, "doubts": ["Some of these results are doubtful; see the notes after them."], "notes_on_the_results": {"doubts": ["In rev-vdW-DF2 3 of 5 starts of SiH3SiH2SiH2* didn't stay as they were. The lowest of those moved an atom of the surface by 1.7 Å, 0.29 eV above the given state."]}, "run_times": ["a search for a fragment's layers with the learned potential PET-MAD (113 atoms): 3,032 s on 16 vCPUs (AMD EPYC).", "anneals by molecular dynamics, and relaxations with a learned potential, and not DFT (102 atoms): 103 s on one shared H100.", "relaxations with a learned potential, and not DFT, 2 runs (102 to 112 atoms): 2 to 15 s each on one shared H100.", "rev-vdW-DF2 relaxation of a slab in our DFT code, 10 runs (102 to 112 atoms): 54 to 433 s each on 16 vCPUs (AMD EPYC, Intel Xeon).", "rev-vdW-DF2 single point on a slab in our DFT code, with a search for lower electronic states, 4 runs (102 to 112 atoms): 35 to 361 s each on 16 vCPUs (AMD EPYC, Intel Xeon).", "a search for a fragment's poses with the learned potential PET-MAD (112 atoms): 615 s on 16 vCPUs (AMD EPYC).", "r²SCAN+rVV10 single point on a slab in our DFT code, with a search for lower electronic states, 2 runs (102 to 112 atoms): 143 to 302 s each on 16 vCPUs (AMD EPYC, Intel Xeon).", "optB88-vdW single point on a slab in our DFT code, with a search for lower electronic states, 2 runs (102 to 112 atoms): 41 to 178 s each on 16 vCPUs (AMD EPYC, Intel Xeon).", "RPBE single point on a slab in our DFT code, with a search for lower electronic states, 2 runs (102 to 112 atoms): 34 to 115 s each on 16 vCPUs (AMD EPYC, Intel Xeon).", "rev-vdW-DF2 force constants of an adsorbate by finite differences in our DFT code, 2 runs (112 atoms): 366 to 1,126 s each on 16 vCPUs (AMD EPYC, Intel Xeon)."]}